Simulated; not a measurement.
{"formula": "C14H18Co2N2O14", "space_group": "P-1", "property": "effective masses", "method": {"name": "r²SCAN+U+rVV10 without spin–orbit coupling or phonons, as the bare bands' conductivity masses, averaged over each edge's carriers at 300 K", "program": "The DFT code and BoltzTraP2 26.3.1"}, "notes": ["A carrier's mass is the harmonic mean over directions.", "The distance to the next band is the least at one k-point, among the states within 0.1 eV of the edge.", "The moments are held in their order, which a real crystal may have lost at 300 K. Another order, even of nearly the same energy, can halve or double a heavy mass.", "Values are capped at 50 mₑ. A heavier mass is only rough, and the interpolation's noise can make it far too light.", "These masses can depend strongly on the U, and with the same U two codes differed by a quarter in one of our tests. Real carriers in such a crystal may hop as small polarons, which are left out.", "Coordinates of k are in the reciprocal axes of the conventional cell.", "The remaining notes are on the crystal's structure and ground state.", "In our tests on oxides, the gap in r²SCAN with a U missed measured ones by 0.5 eV on average, and was about as often too wide as too narrow.", "r²SCAN+U+rVV10 can choose the wrong magnetic order, or give one to a crystal that really has none."], "caution": "Some of these results are doubtful; see the notes after them.", "structure": {"cell": {"a": 7.206, "b": 7.978, "c": 9.253, "alpha": 97.55, "beta": 102.08, "gamma": 115.59}, "sites": [["N", "2i", 0.172, 0.0648, 0.4412], ["H", "2i", 0.0002, 0.1914, 0.7257], ["H", "2i", 0.1883, 0.0243, 0.8906], ["H", "2i", 0.2214, 0.6876, 0.5294], ["H", "2i", 0.3132, 0.3119, 0.6179], ["H", "2i", 0.3142, 0.5904, 0.4192], ["H", "2i", 0.3358, 0.4942, 0.987], ["H", "2i", 0.3807, 0.844, 0.3376], ["H", "2i", 0.4187, 0.1695, 0.9969], ["H", "2i", 0.5072, 0.9177, 0.2154], ["Co", "2i", 0.3972, 0.1773, 0.3228], ["C", "2i", -0.0002, 0.893, 0.3761], ["C", "2i", 0.0886, 0.4176, 0.0986], ["C", "2i", 0.1024, 0.5804, 0.895], ["C", "2i", 0.1728, 0.1725, 0.5651], ["C", "2i", 0.1893, 0.4978, 0.9939], ["C", "2i", 0.187, 0.3238, 0.1954], ["C", "2i", 0.2092, 0.6605, 0.7796], ["O", "2i", 0.0967, 0.6689, 0.6608], ["O", "2i", 0.1228, 0.1468, 0.1511], ["O", "2i", 0.3339, 0.1081, 0.8899], ["O", "2i", 0.3472, 0.4254, 0.3135], ["O", "2i", 0.338, 0.7142, 0.479], ["O", "2i", 0.4096, 0.7106, 0.8106], ["O", "2i", 0.3965, 0.9205, 0.262]], "relaxed_in": "r²SCAN+U+rVV10 (U = 2.3 eV on Co)", "starting_structure": "a measured one from the Crystallography Open Database"}, "values": {"electron_mass_mₑ": "over 50", "electron_masses_by_direction_mₑ": {"at 17° from [111]": "over 50", "at 17° from [11−1]": "over 50", "at 15° from [1−11]": "over 50"}, "electron_mass_within_layers_mₑ": "over 50", "electron_density_of_states_mass_mₑ": 18, "effective_density_of_conduction_states_at_300_K_per_cm3": 1.8e+21, "conduction_bottom_at": "zone-boundary point k = (0, 0.5, −0.5)", "distance_to_the_next_conduction_band_of_its_spin_eV": 0.39, "hole_mass_mₑ": 22, "hole_masses_by_direction_mₑ": {"at 2° from a": 10, "at 18° from the normal to the ac plane": 35, "at 4° from the normal to the ab plane": "over 50"}, "hole_mass_within_layers_mₑ": 17, "hole_density_of_states_mass_mₑ": 9.9, "effective_density_of_valence_states_at_300_K_per_cm3": 7.8e+20, "valence_top_at": "zone-boundary point k = (0, 0.5, −0.5)", "distance_to_the_next_valence_band_of_its_spin_eV": 0.18}, "ground_state": {"method": "r²SCAN+U+rVV10", "program": "dft", "energy_above_hull_meV_per_atom": 139, "magnetic_order": "antiferromagnetic"}, "notes_on_the_results": {"notes": ["Electrons, whose edge lies at the zone-boundary point k = (0, 0.5, −0.5): 65 mₑ at 17° from [111], 100 at 17° from [11−1] and 420 at 15° from [1−11], with a harmonic mean of 110. Within the layers the mass runs from 100 mₑ at 17° from [11−1] to 410 at 15° from [1−11], with a harmonic mean of 160. Their density-of-states mass, with all bands and valleys, is 17.6 mₑ. At the edge's own wavevector, the next band of its spin lies 0.45 eV higher. Among the states within 0.1 eV of the edge, that vertical distance falls to about 0.39 eV.", "Holes, whose edge lies at the zone-boundary point k = (0, 0.5, −0.5): 10.3 mₑ at 2° from a, 35.2 at 18° from the normal to the ac plane and 82 at 4° from the normal to the ab plane, with a harmonic mean of 21.7. Within the layers the mass runs from 10.3 mₑ at 2° from a to 45.7 at 5° from [01−1], with a harmonic mean of 16.8. Their density-of-states mass, with all bands and valleys, is 9.92 mₑ. At the edge's own wavevector, the next band of its spin lies 0.25 eV lower. Among the states within 0.1 eV of the edge, that vertical distance falls to about 0.18 eV."], "on_the_method": {"known_error": "We have no test on magnets or on bands as narrow as its electrons' and holes', whose masses depend strongly on the functional and the U, and whose real carriers often hop as small polarons."}}, "run_times": {"this_property": ["r²SCAN+U+rVV10 single point with band energies, 4 runs (50 atoms, 100 k-points, spin-polarised): from 52 s (bands at 40 k-points) to 4.2 min (bands at 320 k-points) on 16 vCPUs, summing to 9.9 min.", "BoltzTraP2, band interpolation and Boltzmann transport (50 atoms, 12 bands, 77 irreducible k-points): 5 s on 4 vCPUs (AMD EPYC).", "Together these used 2.6 vCPU-hours."]}}